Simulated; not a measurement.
{"formula": "Ba3MgTa2O9", "space_group": "P-3m1", "property": "relaxed structure and ground state", "method": {"name": "PBE", "program": "dft", "in_general": "The crystal is relaxed with density functional theory in a plane-wave PAW code, using PBE, a GGA functional, with spin. DFT starts from a learned potential's guess (PET-MAD or PET-OMat) where that lies near the starting structure, and from the starting structure too where the guess goes far. A few collinear magnetic orders are tried wherever a moment survives, and the relaxation keeps the starting symmetry unless such an order lowers it. All this is at 0 K, for perfectly ordered crystals, without zero-point energy, spin–orbit coupling, a Hubbard U or long-range dispersion forces."}, "structure": {"cell": {"a": 5.824, "c": 7.155}, "sites": [["Ba", "1a", 0, 0, 0], ["Ba", "2d", "1/3", "2/3", 0.3356], ["Mg", "1b", 0, 0, 0.5], ["Ta", "2d", "1/3", "2/3", 0.8229], ["O", "3e", 0.5, 0, 0], ["O", "6i", 0.172, 0.828, 0.6754]], "relaxed_in": "PBE", "starting_structure": "a measured one from the Crystallography Open Database", "before_relaxation": {"space_group": "P-3m1", "cell": {"a": 5.774, "c": 7.094}, "sites": [["Ba", "1a", 0, 0, 0], ["Ba", "2d", "1/3", "2/3", 0.335], ["Mg", "1b", 0, 0, 0.5], ["Ta", "2d", "1/3", "2/3", 0.8224], ["O", "3e", 0.5, 0, 0], ["O", "6i", 0.1708, 0.8292, 0.6748]]}}, "values": {"volume_Å3_per_atom": 14.01, "density_g_per_cm3": 7.45, "formation_energy_eV_per_atom": -3.012, "band_gap_eV": 3.38, "least_direct_gap_eV": 3.57, "magnetic_order": "none"}, "measured": ["Measured at an unlisted temperature: a = 5.774 Å and c = 7.094 Å (Lufaso, Chemistry of Materials, 2004; COD 4000400). The relaxed volume is 2.6% larger. In the measured cell, the relaxed fractional coordinates put every atom within 0.02 Å of its measured place."], "notes_on_the_results": {"notes": ["Relaxed Ba₃MgTa₂O₉: space group P-3m1, 15 atoms in the primitive cell, 14.01 Å³ per atom, 7.45 g/cm³", "Neighbours: Ba1 has 12 O (6 at 2.90 and 6 at 2.91 Å) [BaO₁₂ cuboctahedron]. Ba2 has 12 O (6 at 2.91 and 6 at 2.93 Å) [BaO₁₂ cuboctahedron]. Mg has 6 O at 2.14 Å [MgO₆ octahedron]. Ta has 6 O (3 at 1.94 and 3 at 2.11 Å) [TaO₆ octahedron]. O1 has 2 Ta at 2.11 Å (180° apart) and 4 Ba (2 at 2.91 and 2 at 2.93 Å). O2 has 1 Ta at 1.94 Å, 1 Mg at 2.14 Å and 4 Ba (1 at 2.90, 2 at 2.91 and 1 at 2.93 Å). The shortest Ba–Ta distance is 3.49 Å and Ba–Mg 3.56 Å.", "Formation energy: −3.012 eV per atom, from bcc Ba (space group Im-3m), hcp Mg (space group P6_3/mmc), bcc Ta (space group Im-3m) and O₂ molecules.", "Magnetism: no moments survive from a start with parallel spins.", "Band gap (PBE): 3.38 eV, indirect, from A to Γ. The least direct gap is 3.57 eV, at Γ."]}, "run_times": {"this_calculation": ["PBE single point, 2 runs (15 atoms): 4 s (243 k-points) and 9 s (4×4×4 k-mesh, spin-polarised) on 4 vCPUs (AMD EPYC).", "PBE relaxation (15 atoms, 4×4×4 k-mesh, 8 steps): 70 s on 4 vCPUs (AMD EPYC).", "PBE single point with band energies, 2 runs (15 atoms, 4×4×4 k-mesh): 3 s (bands at 7 k-points) and 5 s (bands at 39 k-points) on 4 vCPUs (AMD EPYC).", "Together these used 6.1 vCPU-minutes."]}}